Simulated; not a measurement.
{"formula": "FeOSe", "space_group": "P2_1/c", "property": "phonon spectrum", "method": {"name": "harmonic phonons by finite displacements in r²SCAN", "program": "The DFT code for the forces and phonopy 4.13 for the interpolation, with our own scripts for the force constants and sums", "known_error": "In our tests on crystals that r²SCAN makes magnetic metals, the highest optical frequency at Γ, without any longitudinal shift, was typically 4% from the measured one and at worst 19% (12 crystals), but it gave a stable ferromagnet (hcp Co) a large imaginary mode in two programs."}, "notes": ["The force constants are from frozen waves at 8 distinct wavevectors, on a superlattice that is at least 10 Å across.", "The sums over the modes are given whether or not the crystal survives to each temperature, and leave out anharmonicity, thermal expansion and the spins' part.", "The k-points can move a metal's low modes far: in our tests a denser mesh raised one by half in one metal, and made a large imaginary one real in another.", "An instability that the Fermi surface causes between the calculated wavevectors could be missed, as could a weak one to a uniform strain.", "The Debye temperature is that of a Debye spectrum with the same mean frequency, and can lie far from the usual one, which rests on the sound waves.", "The dispersion's lines are in the reciprocal axes of the conventional cell, and run from Γ up to the wave that doubles the primitive cell. A point with * is interpolated, which is least sure for the lowest branches, and can make a real mode imaginary. Without the LO–TO splitting, its longitudinal modes may be too low at ζ = 0, and any interpolated point is less sure.", "Wavevectors q are in the reciprocal axes of the conventional cell.", "The remaining notes are on the crystal's structure and ground state.", "r²SCAN can choose the wrong magnetic order, or give one to a crystal that really has none."], "caution": "Some of these results are doubtful; see the notes after them.", "values": {"has_imaginary_modes": false, "highest_frequency_cm-1": 414, "optical_frequencies_at_gamma_cm-1": [74, 84, 89, 103, 117, 121, 126, 136, 146, 146, 154, 166, 168, 177, 197, 205, 222, 229, 234, 238, 245, 246, 263, 291, 292, 309, 309, 314, 323, 365, 371, 380, 398], "frequencies_at_zone_boundary_cm-1": {"q = (0, 1/2, 0)": [57, 57, 79, 79, 92, 92, 130, 130, 137, 137, 146, 146, 160, 160, 162, 162, 178, 178, 194, 194, 217, 217, 236, 236, 252, 252, 297, 297, 309, 309, 332, 332, 380, 380, 410, 410], "q = (1/2, 0, 0)": [66, 67, 76, 78, 98, 99, 114, 114, 123, 128, 134, 144, 151, 152, 152, 154, 189, 205, 211, 216, 223, 230, 230, 231, 252, 273, 289, 294, 314, 315, 337, 338, 375, 376, 377, 399], "q = (0, 0, 1/2)": [67, 67, 78, 78, 82, 82, 123, 123, 126, 126, 134, 134, 145, 145, 164, 164, 194, 194, 196, 196, 213, 213, 234, 234, 268, 268, 304, 304, 320, 320, 325, 325, 373, 373, 399, 399], "q = (1/2, 0, 1/2)": [73, 73, 83, 83, 92, 92, 105, 105, 125, 125, 136, 136, 156, 156, 168, 168, 184, 184, 187, 187, 216, 216, 227, 227, 262, 262, 301, 301, 316, 316, 335, 335, 367, 367, 408, 408], "q = (1/2, 1/2, 0)": [74, 74, 93, 93, 101, 101, 126, 126, 131, 131, 140, 140, 157, 157, 167, 167, 180, 180, 189, 189, 215, 215, 230, 230, 254, 254, 301, 301, 316, 316, 336, 336, 380, 380, 402, 402], "q = (1/2, 1/2, 1/2)": [75, 75, 81, 81, 112, 112, 116, 116, 135, 135, 139, 139, 144, 144, 156, 156, 172, 172, 197, 197, 198, 198, 212, 212, 264, 264, 304, 304, 324, 324, 327, 327, 382, 382, 410, 410], "q = (0, 1/2, 1/2)": [95, 95, 100, 100, 110, 110, 115, 115, 120, 120, 150, 150, 157, 157, 160, 160, 170, 170, 195, 195, 202, 202, 208, 208, 276, 276, 306, 306, 321, 321, 324, 324, 389, 389, 411, 411]}, "dispersion_cm-1": {"(ζ, 0, 0)": {"ζ = 0": [0, 0, 0, 74, 84, 89, 103, 117, 121, 126, 136, 146, 147, 154, 166, 168, 177, 197, 205, 222, 229, 234, 238, 245, 246, 263, 291, 292, 309, 309, 314, 323, 365, 371, 380, 398], "ζ = 1/4*": [39, 39, 67, 85, 86, 88, 107, 115, 123, 127, 136, 141, 144, 153, 164, 167, 182, 201, 208, 220, 227, 229, 235, 239, 248, 268, 290, 294, 311, 314, 325, 329, 370, 373, 379, 399], "ζ = 1/2": [66, 67, 76, 78, 98, 99, 114, 114, 123, 128, 134, 144, 151, 152, 152, 154, 189, 205, 211, 216, 223, 230, 230, 231, 252, 273, 289, 294, 314, 315, 337, 338, 375, 376, 377, 399]}, "(0, ζ, 0)": {"ζ = 0": [0, 0, 0, 74, 84, 89, 103, 117, 121, 126, 136, 146, 147, 154, 166, 168, 177, 197, 205, 222, 229, 234, 238, 245, 246, 263, 291, 292, 309, 309, 314, 323, 365, 371, 380, 398], "ζ = 1/4*": [34, 42, 69, 82, 92, 94, 110, 112, 125, 132, 133, 145, 152, 155, 162, 172, 181, 187, 203, 215, 223, 227, 236, 240, 245, 260, 294, 294, 308, 310, 322, 330, 372, 375, 393, 407], "ζ = 1/2": [57, 57, 79, 79, 92, 92, 130, 130, 137, 137, 146, 146, 160, 160, 162, 162, 178, 178, 194, 194, 217, 217, 236, 236, 252, 252, 297, 297, 309, 309, 332, 332, 380, 380, 410, 410]}, "(0, 0, ζ)": {"ζ = 0": [0, 0, 0, 74, 84, 89, 103, 117, 121, 126, 136, 146, 147, 154, 166, 168, 177, 197, 205, 222, 229, 234, 238, 245, 246, 263, 291, 292, 309, 309, 314, 323, 365, 371, 380, 398], "ζ = 1/4*": [36, 40, 75, 76, 89, 96, 103, 110, 119, 124, 129, 140, 146, 153, 162, 172, 179, 199, 203, 218, 224, 225, 231, 238, 253, 269, 297, 300, 315, 316, 317, 324, 368, 372, 388, 400], "ζ = 1/2": [67, 67, 78, 78, 82, 82, 123, 123, 126, 126, 134, 134, 145, 145, 164, 164, 194, 194, 196, 196, 213, 213, 234, 234, 268, 268, 304, 304, 320, 320, 325, 325, 373, 373, 399, 399]}}, "density_of_states": {"bin_width_cm-1": 25, "percent_of_modes": [0, 1, 4, 9, 11, 12, 9, 7, 10, 4, 5, 3, 10, 4, 2, 5, 4]}, "mean_frequency_cm-1": 209, "mean_frequency_by_element_cm-1": {"Fe": 158, "O": 312, "Se": 156}, "debye_temperature_of_the_mean_frequency_K": 400, "widest_gap_cm-1": 20, "branch_groups": [{"branches": 26, "range_cm-1": [0, 276], "kinetic_energy_percent": {"Fe": 44, "Se": 44, "O": 11}}, {"branches": 6, "range_cm-1": [289, 342], "kinetic_energy_percent": {"O": 92}}, {"branches": 4, "range_cm-1": [362, 414], "kinetic_energy_percent": {"O": 88}}], "zero_point_energy_meV_per_atom": 38.8, "vibrational_free_energy_meV_per_atom": {"50 K": 38, "100 K": 36, "200 K": 20, "298 K": -5, "600 K": -125, "1000 K": -343}, "vibrational_entropy_J_per_K_mol_atoms": {"50 K": 2.4, "100 K": 8.7, "200 K": 20.5, "298 K": 29.2, "600 K": 45.7, "1000 K": 58.2}, "isochoric_heat_capacity_J_per_K_mol_atoms": {"50 K": 5.4, "100 K": 13.2, "200 K": 20.3, "298 K": 22.6, "600 K": 24.3, "1000 K": 24.7}, "isochoric_specific_heat_at_298_K_J_per_g_K": 0.45, "mean_on_site_force_constant_N_per_m": {"Fe": 95, "O": 97, "Se": 134}, "rms_displacement_along_one_axis_at_298_K_Å": {"Fe": 0.096, "O": 0.093, "Se": 0.084}, "rms_displacement_along_one_axis_at_0_K_Å": {"Fe": 0.048, "O": 0.061, "Se": 0.041}, "rms_displacement_by_axis_at_298_K_Å": {"Fe": {"a": 0.106, "b": 0.086, "c": 0.1}, "O": {"a": 0.094, "b": 0.091, "c": 0.093}, "Se": {"a": 0.084, "b": 0.077, "c": 0.086}}}, "structure": {"cell": {"a": 5.741, "b": 5.471, "c": 5.617, "beta": 104.6}, "sites": [["Fe", "4e", 0.206, 0.0194, 0.2331], ["O", "4e", 0.1501, 0.1094, 0.8492], ["Se", "4e", 0.3221, 0.5995, 0.1756]], "relaxed_in": "r²SCAN", "starting_structure": "a calculated one from the Alexandria database"}, "ground_state": {"method": "r²SCAN", "program": "dft", "energy_above_hull_meV_per_atom": 460, "magnetic_order": "antiferromagnetic"}, "notes_on_the_results": {"notes": ["With so small a gap the electrons are smeared by 0.15 eV, as a metal's are, which can put some of them across it.", "The band gap in r²SCAN is too small for Born charges, so the LO–TO splitting is left out near Γ, and the top of each band of modes may be too low. So may the highest frequency, and any gap between the bands may be too wide or not be real.", "The zone's boundary is listed only where a wave doubles the cell. The softest mode there has 54% of its kinetic energy on Se and 41% on Fe.", "It's calculated as a metal, without LO–TO splitting, so if the real crystal has a gap, the top of each band of modes may be too low.", "The forces are those of its calculated antiferromagnetic order at 0 K.", "The remaining notes are on the crystal's structure and ground state.", "Without a U, the gap in r²SCAN of a compound with moments on an open d shell can be several times too narrow."]}, "run_times": {"this_property": ["r²SCAN single point, 82 runs (spin-polarised): from 30 s (12 atoms, 320 k-points) to 2.6 min (24 atoms, 160 k-points) on 16 vCPUs (AMD EPYC), summing to 1.8 h.", "phonopy, phonon spectrum and thermal properties from given force constants (12 atoms): 2 s on 4 vCPUs (AMD EPYC).", "phonopy, phonon density of states from given force constants (12 atoms): 2 s on 4 vCPUs (AMD EPYC).", "phonopy, phonon dispersion from given force constants (12 atoms): 2 s on 4 vCPUs (AMD EPYC).", "Together these used 29 vCPU-hours."]}}